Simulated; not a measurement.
{"formula": "CaYRhPt", "space_group": "P4mm", "property": "electric field gradients and quadrupole couplings", "method": {"name": "r²SCAN", "program": "dft", "known_error": "These runs use's own PAW data, which differ from the ground state's."}, "notes": ["The gradients are for atoms at rest. Vzz is the tensor's principal value of largest size. A coupling is the size of eQVzz/h, for the isotope's tabulated quadrupole moment Q (Stone, IAEA, INDC(NDS)-0833, 2021).", "Spin–orbit coupling is left out, which can move the gradients at and beside Pt. In our tests it moved some heavy elements' by next to nothing, and Bi's in Bi₂Se₃ by over half.", "We haven't compared a gradient at Pt with measurement, so the known error doesn't cover it."], "caution": "Some of these results are doubtful; see the notes after them.", "values": {"sites": {"Ca": {"Vzz_1e21_V_per_m2": -0.5, "asymmetry": 0.0, "isotope": "43Ca", "quadrupole_coupling_size_MHz": 0.488, "highest_NQR_line_MHz": 0.105}, "Y": {"Vzz_1e21_V_per_m2": 1.58, "asymmetry": 0.0}, "Rh": {"Vzz_1e21_V_per_m2": 0.93, "asymmetry": 0.0}, "Pt": {"Vzz_1e21_V_per_m2": -4.72, "asymmetry": 0.0, "Vzz_axis": "along c (towards a neighbouring Rh)"}}}, "structure": {"cell": {"a": 3.434, "c": 6.957}, "sites": [["Ca", "1a", 0, 0, 0], ["Y", "1a", 0, 0, 0.4942], ["Rh", "1b", 0.5, 0.5, 0.2662], ["Pt", "1b", 0.5, 0.5, 0.7332]], "relaxed_in": "r²SCAN", "starting_structure": "a calculated one from the Alexandria database"}, "ground_state": {"method": "r²SCAN", "program": "dft", "energy_above_hull_meV_per_atom": 52, "magnetic_order": "none"}, "notes_on_the_results": {"notes": ["By Löwdin's projections in the DFT code, Pt's d orbitals hold 9.14 electrons, and dxy + dx²−y² − (dxz + dyz)/2 − dz² is +0.02, with z along the axis of Vzz. These counts move charge from anions to cations, so they compare only between sites with like neighbours, and to about 0.03 electron. A positive imbalance makes Vzz more positive, but uneven p orbitals, which aren't counted, often outweigh it.", "The gradient at Pt is what is left of large parts that cancel.", "At Ca, Y and Rh, a coarser mesh of k-points may change the gradient by up to a quarter, or by 0.04 × 10²¹ V/m² where it is small.", "The remaining notes are on the crystal's structure and ground state.", "Spin–orbit coupling takes the ground state's density of states at the Fermi level from 0.28 to 0.21 per eV per atom."]}, "run_times": {"this_property": ["r²SCAN single point with electric field gradients (4 atoms, 12,500 k-points): 86 s on 4 vCPUs (Intel Xeon).", "r²SCAN single point with electric field gradients on a coarser k-mesh as a check (4 atoms, 4,624 k-points): 60 s on 4 vCPUs (Intel Xeon).", "r²SCAN single point (4 atoms, 2,560 k-points): 27 s on 4 vCPUs (AMD EPYC).", "Together these used 12 vCPU-minutes."]}}